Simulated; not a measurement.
{"material": "amorphous SiO₂/largely crystalline HfO₂ with an oxide layer of 75% P and 25% Y", "family": "dipole layers between amorphous silica and largely crystalline hafnia", "design": {"dopant": "P", "codopant": "Y", "share": 25}, "added_cations_1e14_per_cm2": {"P": 5.44, "Y": 1.81}, "method": "Learned potentials made this structure. NEP89 quenched the two films, and PET-MAD relaxed them, and then, with every mass set to 25 u, melted the middle of the stack at 5000 K, held it at 3200 K for 4.5 ps, cooled it to 1400 K in 9 ps and then to 100 K, and relaxed it. r²SCAN at 500 eV (PAW, Γ point, dipole correction) then relaxed it for up to 12 steps, towards 0.12 eV/Å. Atoms tagged 0 stayed where the potentials put them, and those tagged 2 moved as one body. The undoped stacks' and crystalline oxides' values were calculated beforehand in the DFT code, with the same PAW files. A threshold shift is the vacuum step of a blank, which is the same stack with a layer of HfO₂, less this stack's. Each film's order is measured by the strongest Bragg peak of its outermost 12 cations, which is 1 in a perfect crystal. With only that many atoms, even a glass has a sizeable peak by chance. They are mostly atoms that are held during the melt, so either film can be less ordered nearer the layer. A cell counts only if a chain of bonds to oxygen joins the silica to the hafnia. By our own rule, a bond is within 1.25 times the sum of two covalent radii, or 3.1 Å for Ag, Cd, Hg, Tl, Pb, Bi and Po. This test wasn't applied to the blank's cells, or to those of the check against measurements. In trials with P alone, no chain of bonds joined the silica to the hafnia in 3 of 16 cells. The shift of such a cell is that of two separate faces with the oxide between them, and not of a bonded gate stack.", "check_against_measurements": "This method missed its check: for six elements, differences between mean shifts were 0.32 V off, where 0.25 was allowed and predicting no change gives 0.44. That supports a large change's direction, and not its size. The other quantities are unchecked. No measured shift was compared for P. Measured with Y alone, in other stacks: −0.14 V for 0.1 nm of its oxide, and −0.22 V for 0.7 nm (Zheng et al., IEEE Transactions on Electron Devices, 2022).", "limits": "There is no silicon channel, gate metal or fixed charge, and the layer was put at the interface by hand. The potentials have no explicit long-range electrostatics. PET-MAD's energies favour large dipoles more than r²SCAN's do, so it probably exaggerates differences between layers. The slab's free faces can set its gap. The melt's height is fixed by an assumed volume for each oxide, which the added thickness mostly repeats.", "zero_of_the_shifts": "The blank only adds HfO₂ to HfO₂, which should shift nothing, yet its vacuum step lies 0.26 ± 0.05 V from that of the stack with no layer, for an unknown cause. So the zero of these shifts is unsure by about that much, and those from the blank were mostly more negative than the measured ones.", "threshold_shift_of_all_cells_V": {"mean": -0.42, "standard_error": 0.111, "cells": 114, "mean_from_the_stack_with_no_layer": -0.139}, "r2SCAN": {"vacuum_step_hafnia_less_silica_eV": -0.323, "slab_gap_eV": 3.972, "highest_filled_state_shares": {"O": 0.94, "Si": 0.0, "Hf": 0.04, "P": 0.01, "Y": 0.02}, "lowest_empty_state_shares": {"O": 0.42, "Si": 0.0, "Hf": 0.58, "P": 0.0, "Y": 0.0}, "threshold_shift_V": -1.354, "largest_force_left_eV_per_angstrom": 0.306, "dopants": {"P": {"effective_coordination_number": 3.98, "oxygen_bond_angstrom": 1.542, "share_of_its_oxygens_on_Si": 0.0, "share_of_its_oxygens_on_Hf": 0.79}, "Y": {"effective_coordination_number": 4.71, "oxygen_bond_angstrom": 2.237, "share_of_its_oxygens_on_Si": 0.0, "share_of_its_oxygens_on_Hf": 0.5}}, "strongest_Bragg_peak_of_the_outermost": {"Hf": 1.0, "Si": 0.53}, "fewest_bonds_to_cut_to_part_the_films": 2, "Si_O_Si_bridges": 48, "oxygens_on_one_Si": 0, "O_O_bonds": 0}, "structure_from_the_learned_potentials": {"cell_angstrom": [10.5, 10.5, 30.0], "elements": "O O O O Si O O Si Si Si O O Si O O O O Si Si O O O O O Si Si O Si O O O O O Si Si Si O Si Si Si Si O O O O O O Si O O O O O O O O O O Si Si Si O O Si O O Si O O O Si O O O Hf O O Hf O O O Hf O O Hf O Hf Hf O O O O Hf Hf Hf O O O Hf Hf O O O O O O O Hf Hf Hf Hf O O Hf Hf O O O O Hf O O Hf Hf O Hf O Hf O O O Hf O O O O O O Hf O O O O O O O O P O O P O O O O Y O O O O P O P O O P O P O Y", "tags": "01001011111001110110111010011010100000000111001001101010000100000110111021211212122221222112111221122222221111111222111112112112121212122222121111111111111111111111111111", "positions_angstrom": [[6.782, 2.084, 7.382], [9.486, 8.454, 10.428], [2.41, 1.189, 8.179], [6.141, 0.869, 5.142], [1.208, 6.489, 11.911], [6.708, 7.78, 6.41], [5.393, 7.387, 12.141], [10.452, 0.934, 11.389], [10.333, 5.312, 9.656], [6.564, 8.45, 11.72], [2.467, 3.16, 11.807], [4.824, 8.987, 5.263], [7.979, 6.825, 6.828], [4.932, 2.092, 11.851], [4.532, 6.143, 9.901], [0.904, 6.349, 10.32], [10.348, 5.186, 8.064], [2.478, 0.328, 9.582], [8.429, 7.434, 9.73], [9.706, 1.882, 7.784], [1.39, 0.828, 10.663], [8.003, 8.426, 12.555], [8.862, 5.896, 10.121], [5.014, 4.557, 7.579], [5.26, 0.738, 10.988], [10.426, 5.354, 6.448], [1.465, 5.712, 5.996], [0.909, 3.594, 11.771], [2.164, 9.297, 9.186], [2.702, 5.34, 8.274], [0.233, 3.877, 10.31], [10.083, 3.88, 5.892], [0.028, 2.306, 12.303], [9.359, 0.531, 8.618], [7.016, 2.098, 5.769], [4.957, 0.007, 5.87], [5.346, 5.989, 5.32], [6.513, 0.741, 8.239], [1.21, 9.049, 7.902], [5.143, 7.518, 5.93], [9.977, 2.309, 6.238], [6.967, 7.92, 10.225], [10.074, 10.174, 12.346], [0.83, 5.017, 12.591], [9.336, 6.486, 5.953], [7.905, 10.429, 8.257], [3.871, 0.267, 10.346], [2.366, 6.455, 7.147], [0.948, 1.643, 5.903], [5.958, 9.975, 11.757], [6.191, 1.169, 9.748], [7.331, 5.355, 7.018], [0.209, 7.609, 12.571], [8.602, 1.874, 5.429], [4.077, 3.562, 9.808], [1.222, 7.476, 7.692], [6.362, 3.542, 5.369], [3.753, 7.246, 6.793], [2.174, 0.802, 6.583], [4.325, 6.321, 11.525], [5.979, 4.816, 6.298], [10.334, 9.829, 8.177], [5.356, 10.391, 7.468], [4.13, 4.898, 8.895], [1.809, 9.721, 6.555], [2.815, 6.786, 12.009], [4.029, 3.388, 11.435], [3.577, 0.885, 5.762], [9.371, 0.956, 10.184], [4.538, 4.794, 12.078], [9.564, 8.658, 12.041], [8.545, 7.534, 8.148], [7.644, 5.541, 23.032], [9.31, 6.108, 21.269], [2.392, 6.66, 23.328], [3.399, 0.094, 19.008], [9.319, 9.436, 20.892], [9.394, 1.408, 23.33], [4.015, 6.303, 17.793], [7.642, 8.067, 22.84], [4.303, 0.502, 15.947], [4.142, 4.076, 24.428], [4.134, 2.82, 22.845], [5.892, 8.033, 24.791], [2.392, 1.411, 23.33], [6.524, 6.712, 21.098], [5.894, 6.658, 23.323], [4.141, 9.325, 24.426], [2.395, 5.226, 24.858], [7.303, 4.327, 15.028], [7.873, 7.815, 19.08], [0.639, 8.066, 22.842], [7.465, 8.537, 20.8], [8.789, 3.056, 15.633], [0.47, 4.887, 20.877], [5.895, 5.224, 24.852], [0.64, 2.817, 22.847], [5.81, 4.186, 21.527], [5.814, 6.849, 18.917], [5.893, 1.409, 23.328], [9.393, 2.781, 24.8], [2.39, 8.033, 24.798], [5.892, 10.473, 24.855], [2.393, 10.475, 24.856], [4.142, 0.294, 23.036], [7.642, 2.817, 22.844], [5.613, 8.913, 20.172], [6.139, 0.886, 16.428], [7.527, 4.809, 20.894], [2.111, 1.635, 19.508], [3.921, 9.807, 20.855], [0.676, 5.932, 19.162], [4.425, 2.714, 19.632], [0.642, 9.322, 24.427], [7.643, 9.321, 24.425], [9.393, 10.471, 24.856], [2.001, 8.108, 17.79], [2.021, 3.483, 20.36], [7.017, 2.768, 19.702], [8.822, 2.558, 18.673], [8.991, 4.124, 17.219], [7.643, 0.292, 23.038], [2.595, 6.73, 19.299], [3.1, 9.997, 17.075], [9.392, 8.03, 24.794], [3.906, 4.277, 21.104], [2.67, 0.962, 21.277], [7.644, 4.075, 24.425], [2.284, 5.828, 21.27], [9.391, 5.224, 24.854], [4.368, 5.846, 20.022], [0.643, 4.073, 24.431], [9.315, 3.921, 20.069], [5.891, 2.784, 24.796], [2.116, 1.424, 17.219], [0.643, 0.29, 23.037], [0.644, 5.539, 23.038], [2.391, 2.784, 24.802], [9.394, 6.658, 23.325], [4.134, 8.069, 22.842], [7.14, 5.356, 18.984], [4.141, 5.543, 23.037], [6.577, 9.424, 15.813], [9.529, 1.435, 21.162], [6.598, 7.123, 16.943], [1.542, 9.313, 15.833], [8.844, 0.541, 19.009], [1.189, 7.924, 16.431], [2.154, 3.914, 16.746], [2.797, 8.336, 20.369], [9.745, 0.238, 20.233], [4.848, 7.525, 15.209], [4.806, 8.774, 17.408], [1.792, 6.787, 15.612], [5.9, 0.972, 18.473], [3.608, 5.628, 15.842], [10.231, 7.636, 16.749], [5.672, 1.035, 20.998], [4.8, 4.109, 14.656], [0.447, 2.662, 18.253], [5.726, 8.202, 16.246], [5.772, 3.05, 16.694], [6.022, 3.446, 15.226], [6.576, 2.054, 14.673], [0.297, 2.56, 15.703], [1.274, 2.705, 16.891], [0.679, 0.206, 19.699], [5.738, 1.877, 19.698], [8.191, 1.675, 16.811], [9.107, 6.305, 18.107]]}, "structure_after_r2SCAN": {"cell_angstrom": [10.5, 10.5, 30.0], "elements": "O O O O Si O O Si Si Si O O Si O O O O Si Si O O O O O Si Si O Si O O O O O Si Si Si O Si Si Si Si O O O O O O Si O O O O O O O O O O Si Si Si O O Si O O Si O O O Si O O O Hf O O Hf O O O Hf O O Hf O Hf Hf O O O O Hf Hf Hf O O O Hf Hf O O O O O O O Hf Hf Hf Hf O O Hf Hf O O O O Hf O O Hf Hf O Hf O Hf O O O Hf O O O O O O Hf O O O O O O O O P O O P O O O O Y O O O O P O P O O P O P O Y", "tags": "01001011111001110110111010011010100000000111001001101010000100000110111021211212122221222112111221122222221111111222111112112112121212122222121111111111111111111111111111", "positions_angstrom": [[6.782, 2.084, 7.382], [9.491, 8.42, 10.415], [2.41, 1.189, 8.179], [6.141, 0.869, 5.142], [1.188, 6.429, 11.923], [6.708, 7.78, 6.41], [5.348, 7.381, 12.135], [10.486, 0.863, 11.372], [10.302, 5.257, 9.66], [6.534, 8.408, 11.692], [2.47, 3.142, 11.768], [4.824, 8.987, 5.263], [7.979, 6.825, 6.828], [4.891, 2.041, 11.822], [4.529, 6.094, 9.946], [0.888, 6.266, 10.328], [10.348, 5.186, 8.064], [2.497, 0.308, 9.564], [8.423, 7.398, 9.729], [9.706, 1.882, 7.784], [1.414, 0.809, 10.65], [7.986, 8.418, 12.495], [8.84, 5.854, 10.106], [5.014, 4.557, 7.579], [5.265, 0.707, 10.968], [10.426, 5.354, 6.448], [1.465, 5.712, 5.996], [0.922, 3.566, 11.747], [2.169, 9.282, 9.176], [2.702, 5.34, 8.274], [0.185, 3.798, 10.312], [10.083, 3.88, 5.892], [0.132, 2.215, 12.372], [9.359, 0.531, 8.618], [7.016, 2.098, 5.769], [4.957, 0.007, 5.87], [5.346, 5.989, 5.32], [6.513, 0.741, 8.239], [1.21, 9.049, 7.902], [5.143, 7.518, 5.93], [9.977, 2.309, 6.238], [6.951, 7.855, 10.207], [10.116, 10.122, 12.348], [0.801, 4.954, 12.587], [9.336, 6.486, 5.953], [7.905, 10.429, 8.257], [3.895, 0.238, 10.287], [2.366, 6.455, 7.147], [0.948, 1.643, 5.903], [5.937, 9.923, 11.687], [6.199, 1.175, 9.742], [7.331, 5.355, 7.018], [0.183, 7.549, 12.561], [8.602, 1.874, 5.429], [4.087, 3.56, 9.804], [1.222, 7.476, 7.692], [6.362, 3.542, 5.369], [3.753, 7.246, 6.793], [2.174, 0.802, 6.583], [4.303, 6.278, 11.569], [5.979, 4.816, 6.298], [10.334, 9.829, 8.177], [5.356, 10.391, 7.468], [4.13, 4.898, 8.895], [1.809, 9.721, 6.555], [2.783, 6.732, 11.994], [4.041, 3.357, 11.422], [3.577, 0.885, 5.762], [9.389, 0.95, 10.194], [4.52, 4.742, 12.157], [9.552, 8.606, 12.033], [8.545, 7.534, 8.148], [9.042, 4.275, 22.448], [10.707, 4.85, 20.687], [3.79, 5.394, 22.744], [4.77, -1.06, 18.4], [10.563, 8.351, 20.071], [10.792, 0.142, 22.745], [5.437, 5.211, 17.214], [9.04, 6.801, 22.255], [5.63, -0.612, 15.262], [5.54, 2.81, 23.844], [5.532, 1.554, 22.261], [7.291, 6.767, 24.207], [3.79, 0.145, 22.746], [7.933, 5.437, 20.501], [7.292, 5.393, 22.739], [5.54, 8.059, 23.842], [3.793, 3.96, 24.274], [8.657, 3.134, 14.308], [9.261, 6.556, 18.539], [2.037, 6.8, 22.258], [8.82, 7.319, 20.223], [10.335, 2.124, 14.82], [1.886, 3.679, 20.281], [7.294, 3.958, 24.268], [2.039, 1.551, 22.263], [7.216, 2.938, 20.959], [7.253, 5.564, 18.347], [7.292, 0.143, 22.744], [10.791, 1.515, 24.216], [3.788, 6.767, 24.214], [7.291, 9.207, 24.271], [3.792, 9.209, 24.272], [5.54, -0.972, 22.452], [9.04, 1.551, 22.26], [6.984, 7.639, 19.545], [7.458, -0.154, 15.688], [8.937, 3.542, 20.311], [3.474, 0.473, 18.913], [5.32, 8.644, 20.211], [2.102, 4.765, 18.588], [5.82, 1.524, 19.036], [2.041, 8.056, 23.843], [9.041, 8.055, 23.841], [10.792, 9.206, 24.272], [3.367, 6.962, 17.202], [3.406, 2.283, 19.791], [8.406, 1.585, 19.085], [10.124, 1.614, 17.855], [10.494, 3.182, 16.427], [9.042, -0.974, 22.454], [4.01, 5.565, 18.72], [4.447, 8.923, 16.445], [10.79, 6.764, 24.21], [5.32, 3.049, 20.517], [4.055, -0.241, 20.677], [9.042, 2.809, 23.84], [3.693, 4.63, 20.681], [10.79, 3.958, 24.27], [5.762, 4.596, 19.412], [2.042, 2.807, 23.847], [10.739, 2.701, 19.415], [7.29, 1.518, 24.212], [3.561, 0.395, 16.656], [2.042, -0.976, 22.453], [2.043, 4.273, 22.454], [3.79, 1.518, 24.217], [10.793, 5.392, 22.741], [5.532, 6.803, 22.258], [8.602, 4.074, 18.356], [5.54, 4.277, 22.453], [7.968, 8.356, 15.306], [10.886, 0.235, 20.634], [7.95, 6.088, 16.436], [2.865, 8.233, 15.269], [10.25, -0.35, 18.315], [2.554, 6.828, 15.855], [3.576, 2.881, 16.164], [4.184, 7.169, 19.779], [11.056, -0.807, 19.551], [6.328, 6.419, 14.587], [6.067, 7.701, 16.728], [3.157, 5.739, 14.97], [7.281, -0.123, 17.753], [5.001, 4.6, 15.23], [11.597, 6.531, 16.156], [7.07, -0.219, 20.303], [6.188, 3.197, 13.994], [1.79, 1.601, 17.572], [7.092, 7.131, 15.689], [7.089, 2.002, 16.016], [7.321, 2.373, 14.539], [7.57, 0.966, 13.906], [1.818, 1.486, 15.026], [2.7, 1.664, 16.279], [2.008, -0.889, 19.061], [7.137, 0.69, 19.043], [9.565, 0.762, 15.92], [10.592, 5.175, 17.563]]}, "notes_on_the_results": {"note": "This is one small cell. Its step scatters from cell to cell by 0.6 to 1.2 V, depending on the layer, so only the mean of many is a prediction. A state's shares are as the DFT code divides it among the atoms, and another division would give other shares. In 26 of the 114 cells in the mean, cutting 3 bonds or fewer would part the two films. The other 88 have a mean shift of −0.44 ± 0.13 V."}, "run_times": ["melt and quench of 2 cells with the learned potential PET-MAD, 64 runs (170 atoms): 2,610 to 5,539 s each on 4 vCPUs (AMD EPYC, Intel Xeon).", "r²SCAN relaxation, 128 runs (170 atoms): 126 to 662 s each on 16 vCPUs (AMD EPYC, Intel Xeon).", "HSE06 single point, 3 runs (170 atoms): 481 to 887 s each on 16 vCPUs (AMD EPYC, Intel Xeon)."]}